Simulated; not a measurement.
{"property": "formation energy and charge levels of a defect in a 2D semiconductor or insulator", "host": "monolayer PtS₂ (1T)", "formula": "PtS2", "defect": "an interstitial of Li inside the layer", "symbol": "Li_i", "series": ["Interstitials in monolayer PtS₂, with what is put in changing", "Monolayers with Li as an interstitial, with the host changing"], "method": "Plane-wave PAW DFT in our DFT code, on a free-standing monolayer that repeats only in its plane, with no symmetry and no vibrations. r²SCAN+rVV10 made 96 rough relaxations in a cell of 36 sites at one k-point, from different sites, remade bonds, random moves and net spins, and from the lowest neutral shapes among 120 relaxations in a learned potential. The search had no starts from the learned potential PET-MAD. In 3,051 other cases its starts gave a neutral form over 0.1 eV (4% of a typical gap) below the other first starts' in 1.0%, and such a form of another defect in 2.4%. That test covered only neutral states. r²SCAN+rVV10 relaxed the lowest few at each charge in the main cell of 75 sites at Γ, and HSE06, which has no dispersion here, relaxed the lowest few of those, and each charge's shape at the next. r²SCAN+rVV10 also tried HSE06's lowest. rev-vdW-DF2 relaxed only r²SCAN+rVV10's lowest, or failing that HSE06's. Each of these three functionals has its own lattice, which is held. Forces were brought under 0.025 eV/Å. The charges from −2 to +2 were tried. The screened hybrid is a single point on HSE06's structure. It is r²SCAN with a share of exact exchange that follows the sheet's calculated screening, from 7% at short range to 100% at long range. Spin–orbit coupling is only in the values that name it, which are single points with any moment along the normal. Each listed charge's lowest state in the main cell was tested by our DFT code's search for lower electronic states. A charged cell is corrected to a lone defect by our own form of the dielectric-slab correction (after Komsa and others, Phys. Rev. X 4, 031044), with r²SCAN+rVV10's static polarisabilities and the far atoms' potentials.", "lab_check_and_known_error": "This kind missed its lab check for levels, sites and ionisation energies, and passed it for the type of doping. The levels were measured by tunnelling in Mo and W dichalcogenides on substrates, while these sheets are free, and are themselves uncertain by 0.1 to 0.35 eV. With spin–orbit shifts added, HSE06's one-electron levels missed 21 measured depths by 0.30 eV on average (14% of the gap, against a mark of 10%), mostly by being shallower, and ordered 87% of clearly different pairs rightly. Its charge transition levels missed 12 by 0.29 eV (15%), the screened hybrid's by 0.27 (14%), and both ordered only 55% rightly. HSE06 had the measured type of doping in 24 of 26 cases, and the site, shape or spin in 10 of 14, some of them measured on thicker crystals, and two hosts' ionisation energies missed by 3% on average. Before doubtful measurements were set aside those were 25 of 29, 10 of 15 and, for three hosts, 6%. No formation energy was checked against a measurement. In r²SCAN+rVV10, and mostly in Mo and W dichalcogenides, a cell about twice as large moved formation energies and levels by 0.02 eV on average (under 1% of the mean energy or gap), though a shallow carrier's can move by 0.2. In that functional VASP repeated 49 formation energies to 0.02 eV on average (0.7% of their mean size), and 99 levels to under 0.01 eV (0.3% of the gap). In 59 cases from across this kind, a search with three times the starts found an HSE06 state that was over 0.1 eV lower (4% of a typical gap) at 10 of 195 charges, by up to 0.85 eV, though at none in a Mo or W dichalcogenide.", "definitions": "A defect counts as named while its guests stay near their sites and no other atom leaves its own by most of a bond. Other defects of the same atoms, such as swaps, weren't searched in full. Charge transition levels are thermodynamic, between the lowest shapes and spins found at each charge, and include the weakly screened energy of charging a sheet in vacuum. Of the band gaps, only the screened hybrid's and G₀W₀'s have that energy too, so a level just beyond another method's edge (a negative depth) can be inside a free sheet's gap. The screened hybrid's depths can be a few tenths of an eV too large, as its gap is mostly wider than G₀W₀'s and lacks spin–orbit coupling. A substrate or a dielectric would narrow the gap, and make donors and acceptors shallower. A carrier spreads over the cell if its mean weight on the outer half of the atoms is over 60% of that on all. A charge that is only such a carrier isn't counted, and a method that doesn't hold a charge has no value for its levels. A defect that is positive at mid-gap acts as a donor, and one that is negative as an acceptor, while a neutral one may still be a deep trap. There two charges are given where a level lies within 0.1 eV, and a neutral defect's spread carrier counts as given up. The screening length is 2π times the in-plane polarisability. One-electron levels are Kohn–Sham eigenvalues above that method's valence band, aligned by the far atoms with no charge correction. They're among the ten bands on either side of the last filled one, less those that spread over the cell. Without spin or spin–orbit coupling each holds two electrons. HSE06's solid reservoirs have r²SCAN+rVV10's cells, which are scaled to its own minimum unless they hold layers, chains or molecules. In a limit that is rich in one of the host's elements, the monolayer sets the other's, and no further compound is considered. A method in which the monolayer is unstable against its elements has no such limits. Heights count from the bent sheet, and nearest atoms are in Å from the defect's middle, with z along the normal. Moments are Hirshfeld's. A small v is a vacancy.", "notes": ["HSE06 suits metals poorly, so its formation energies that rest on metallic Pt are less sure, though the levels don't rest on that. In HSE06, r²SCAN+rVV10 and rev-vdW-DF2 that metal has a cohesion of about 4.9, 6.1 and 5.9 eV an atom.", "In HSE06 and r²SCAN+rVV10 neutral Li_i is metastable, since the same atoms are lower as another defect, which is described at the end. No barrier between them was calculated, and no other neutral value is of that form.", "At the charge +2, r²SCAN+rVV10 didn't hold a further hole at the defect.", "At the charge +1 the atoms ended in HSE06 as another defect than when neutral, or didn't settle, so the levels and the stable charges leave it out.", "At the charge -1 the atoms ended as another defect than HSE06's, or didn't settle, in r²SCAN+rVV10, rev-vdW-DF2 and r²SCAN+rVV10 with spin–orbit coupling, so those values are left out.", "At the charge -2, r²SCAN+rVV10 didn't hold a further electron at the defect, though a run held it with the same atoms as another defect."], "host_values": {"lattice_constants_Å": {"HSE06": [3.525], "r²SCAN+rVV10": [3.524], "rev-vdW-DF2": [3.551]}, "bonds_in_HSE06_Å": {"Pt–S": [2.38]}, "band_gap_eV": {"HSE06": 2.69, "screened hybrid": 3.16, "r²SCAN+rVV10": 2.06, "rev-vdW-DF2": 1.76, "r²SCAN+rVV10 with spin–orbit coupling": 2.02, "G₀W₀ from r²SCAN, on HSE06's structure": 3.03}, "valence_band_from_the_vacuum_eV": {"HSE06": -7.02, "screened hybrid": -7.26, "r²SCAN+rVV10": -6.68, "rev-vdW-DF2": -6.56, "r²SCAN+rVV10 with spin–orbit coupling": -6.6}, "static_screening_length_in_r²SCAN+rVV10_Å": 37.1, "carriers_trapped_by_the_perfect_sheet": {"about": "In the same cells and methods, the sheet with no defect was searched for a pair of holes or of electrons that traps itself, from joined atoms and broken bonds, and in HSE06 for a single carrier, from a few distortions. A positive depth means that they are lower trapped than in the band, and a negative one that the state is metastable. No barrier to trapping was calculated, and none of this was checked against a measurement.", "states": [{"carriers": "an electron", "structure_in_HSE06": "No bond is made or broken. The largest moment is 0.37 μB, on Pt.", "transition": "(0/-1)", "below_the_conduction_band_eV": {"HSE06": -0.29, "screened hybrid": 0.0}}, {"carriers": "a hole", "structure_in_HSE06": "No bond is made or broken. The largest moment is 0.27 μB, on S.", "transition": "(+1/0)", "above_the_valence_band_eV": {"HSE06": -0.38}}]}, "formation_energy_eV_per_formula_unit": {"HSE06": -1.43, "r²SCAN+rVV10": -1.1, "rev-vdW-DF2": -0.99}}, "formation_energy_when_neutral_eV": {"caution": "Some of these results are doubtful; see the notes after them.", "from bcc Li": {"HSE06": 3.37, "r²SCAN+rVV10": 3.34, "rev-vdW-DF2": 3.01}, "notes_on_the_results": {"caution": ["At the charge 0 the same atoms were 4.0 eV lower as another defect, in HSE06, which isn't counted."]}}, "energy_released_as_the_free_neutral_atom_joins_the_sheet_eV": {"HSE06": -1.81, "r²SCAN+rVV10": -1.72, "rev-vdW-DF2": -1.45}, "charge_with_the_Fermi_level_at_mid_gap": {}, "charges_stable_within_the_gap": {"HSE06": [0, -1], "screened hybrid": [0, -1]}, "charge_transition_levels": [{"transition": "(0/-1)", "caution": "Some of these results are doubtful; see the notes after them.", "from_the_vacuum_eV": {"HSE06": -4.79, "screened hybrid": -4.81}, "above_the_valence_band_eV": {"HSE06": 2.22, "screened hybrid": 2.45}, "below_the_conduction_band_eV": {"HSE06": 0.46, "screened hybrid": 0.71}, "notes_on_the_results": {"caution": ["At the charge 0 the same atoms were 4.0 eV lower as another defect, in HSE06, which isn't counted. At the charge -1 the same atoms were 3.7 eV lower as another defect, in HSE06, which isn't counted."]}}], "agreement_of_the_methods": "HSE06, r²SCAN+rVV10 and rev-vdW-DF2 agree on the sign of the formation energy from the elements, and span 0.36 eV, or 11% of the largest. From the vacuum, the 2 functionals' (0/-1) levels span 0.02 eV, or 1% of HSE06's gap.", "states": [{"charge": 0, "method": "HSE06", "net_spin_μB": 1, "structure": "One Pt lies 1.00 Å from the sheet's middle plane, in a hollow, with 4 S at 2.17, 2.34, 2.42 and 2.75 Å, 1 Li at 2.56 Å and 2 Pt at 2.61 and 2.77 Å. One S lies 1.03 Å sideways from a site of S, with 1 S at 2.10 Å and 2 Pt at 2.17 and 2.33 Å. From it, that site's other neighbours are 1 Pt at 3.50 Å. One Li lies 1.03 Å along the normal and 1.33 Å sideways from a site of Pt, with 3 S at 2.27, 2.32 and 2.40 Å and 3 Pt at 2.56, 2.67 and 2.79 Å. From it, that site's other neighbours are 2 S at 3.16 and 3.94 Å. Those two sites are 2.38 Å apart. The sheet bends by 0.3 Å across the cell.", "largest_moments_μB": ["S 0.39", "Pt 0.38", "S 0.07", "S 0.06"], "Bader_charges_e": ["Pt +0.10", "S -0.02", "Li +0.87"], "one_electron_levels_in_the_gap_eV": {"HSE06": ["0.03: up, filled, 83% on S, 16% on Pt", "0.15: up, filled, 78% on S, 19% on Pt", "0.32: up, filled, 69% on S, 29% on Pt", "0.65 (×2): up, filled, 68% on S, 30% on Pt", "2.09: up, empty, 53% on S, 46% on Pt", "2.61: up, empty, 61% on S, 38% on Pt", "0.04: down, filled, 82% on S, 17% on Pt", "0.19: down, filled, 81% on S, 15% on Pt", "0.39: down, filled, 68% on S, 30% on Pt", "0.65: down, filled, 72% on S, 25% on Pt", "2.09: down, empty, 57% on S, 43% on Pt", "2.19: down, empty, 55% on S, 44% on Pt", "2.64: down, empty, 61% on S, 38% on Pt"], "r²SCAN+rVV10 with spin–orbit coupling": ["0.13: filled", "0.17: filled", "0.27: filled", "0.30: filled", "0.55: filled", "0.65 (×2): filled", "1.30: empty", "1.48: empty", "1.54: empty", "1.89 (×2): empty", "1.98 (×2): empty"]}, "nearest_atoms": ["Pt -1.11 -0.71 -1.15", "S -0.58 1.37 -1.41", "Li 1.44 -0.61 -1.28", "S 0.30 1.78 0.45", "S 2.58 1.28 -1.85", "S 2.08 -1.07 0.90", "Pt -1.50 3.13 -0.19", "S 0.17 -2.58 -1.74", "S -1.59 -1.21 1.16", "Pt -3.36 -0.18 0.05", "Pt 3.86 -0.02 -0.30", "S -3.44 -2.18 -1.20", "Pt -1.59 -3.22 -0.09", "Pt 2.00 -3.14 -0.26", "S 3.82 -2.12 -1.46", "S 0.26 4.23 -1.42", "S -3.17 1.97 1.07", "Pt 2.08 3.04 -0.35", "S -5.03 0.91 -1.23", "S -3.32 4.08 -1.31"]}, {"charge": -1, "method": "HSE06", "net_spin_μB": 2, "structure": "One Pt lies 1.09 Å from the sheet's middle plane, in a hollow, with 4 S at 2.18, 2.32, 2.43 and 2.80 Å, 1 Li at 2.48 Å and 2 Pt at 2.71 and 2.81 Å. One S lies 1.04 Å sideways from a site of S, with 1 S at 2.09 Å and 2 Pt at 2.18 and 2.33 Å. From it, that site's other neighbours are 1 Pt at 3.50 Å. One Li lies 1.07 Å along the normal and 1.33 Å sideways from a site of Pt, with 3 S at 2.29, 2.33 and 2.42 Å and 3 Pt at 2.48, 2.70 and 2.79 Å. From it, that site's other neighbours are 2 S at 3.20 and 3.87 Å. Those two sites are 2.38 Å apart. The sheet bends by 0.3 Å across the cell.", "largest_moments_μB": ["Pt 0.55", "S 0.41", "Pt 0.31", "S 0.21", "S 0.12", "S 0.09", "Pt 0.05"], "Bader_charges_e": ["Pt +0.04", "S -0.05", "Li +0.87"], "one_electron_levels_in_the_gap_eV": {"HSE06": ["0.13: up, filled, 73% on S, 27% on Pt", "0.21: up, filled, 81% on S, 16% on Pt", "0.46: up, filled, 68% on S, 30% on Pt", "0.66: up, filled, 71% on S, 27% on Pt", "0.94: up, filled, 60% on S, 39% on Pt", "1.51: up, filled, 53% on S, 46% on Pt", "2.67: up, empty, 62% on S, 37% on Pt", "0.03: down, filled, 81% on S, 18% on Pt", "0.13: down, filled, 67% on S, 31% on Pt", "0.18: down, filled, 71% on S, 28% on Pt", "0.24: down, filled, 80% on S, 17% on Pt", "0.58: down, filled, 75% on S, 22% on Pt", "0.87: down, filled, 60% on S, 39% on Pt", "2.45: down, empty, 53% on S, 46% on Pt", "2.54: down, empty, 59% on S, 41% on Pt"]}, "charge_correction_eV": 0.77, "nearest_atoms": ["Pt -1.06 -0.73 -1.28", "S -0.59 1.40 -1.43", "Li 1.42 -0.62 -1.34", "S 0.28 1.79 0.43", "S 2.06 -1.06 0.86", "S 2.56 1.29 -1.87", "S 0.16 -2.64 -1.79", "Pt -1.51 3.15 -0.21", "S -1.57 -1.15 1.06", "Pt -3.38 -0.15 0.01", "Pt 3.85 -0.01 -0.32", "Pt 1.99 -3.13 -0.28", "S -3.45 -2.19 -1.21", "Pt -1.61 -3.21 -0.09", "S 3.81 -2.11 -1.48", "S -3.17 1.98 1.03", "S 0.26 4.24 -1.44", "Pt 2.07 3.05 -0.36", "S -5.08 0.92 -1.22", "S -3.34 4.10 -1.32"]}], "the_same_neutral_atoms_as_another_defect": {"lower_by_eV": {"HSE06": 4.0, "r²SCAN+rVV10": 4.07}, "method": "HSE06", "net_spin_μB": 1, "structure": "One Li lies 1.28 Å beyond the sheet's outer plane of atoms, in line with a site of Pt along the normal, with 3 S at 2.41 and 2.48 (×2) Å and 1 Pt at 2.61 Å."}, "run_times": ["r²SCAN+rVV10 single point in our DFT code (36 atoms): 13 s on 4 vCPUs (AMD EPYC).", "r²SCAN+rVV10 rough relaxations of the search, up to eight in turn, in our DFT code, 22 runs (37 atoms): 41 to 2,546 s each on 4 vCPUs (AMD EPYC 9755).", "relaxations with a learned potential, and not DFT (37 atoms): 9 s on one shared H100.", "r²SCAN+rVV10 single point in our DFT code, 5 runs (75 to 76 atoms): 23 to 129 s each on 16 vCPUs (AMD EPYC, AMD EPYC 9755, Intel Xeon 6975P-C).", "r²SCAN+rVV10 relaxation in our DFT code, 17 runs (76 atoms): 64 to 1,155 s each on 16 vCPUs (AMD EPYC 9755).", "HSE06 single point in our DFT code (75 atoms): 12 s on one H200.", "HSE06 relaxation in our DFT code, 12 runs (76 atoms): 10 to 23 s each on one H100.", "r²SCAN+rVV10 search for a lower electronic state in our DFT code, 4 runs (76 atoms): 174 to 250 s each on 16 vCPUs (AMD EPYC 9755, Intel Xeon 6975P-C).", "HSE06 search for a lower electronic state in our DFT code, 4 runs (76 atoms): 19 to 25 s each on one H100.", "screened hybrid single point in our DFT code (75 atoms): 20 s on one H200.", "screened hybrid single point with a search for a lower electronic state in our DFT code, 3 runs (76 atoms): 29 to 63 s each on one H100.", "rev-vdW-DF2 single point in our DFT code (75 atoms): 12 s on 16 vCPUs (AMD EPYC).", "rev-vdW-DF2 relaxation with a search for a lower electronic state in our DFT code, 3 runs (76 atoms): 52 to 210 s each on 16 vCPUs (AMD EPYC 9755).", "r²SCAN+rVV10 spin–orbit single point in our DFT code (75 atoms): 12 s on one H200.", "r²SCAN+rVV10 spin–orbit single point with a search for a lower electronic state in our DFT code, 3 runs (76 atoms): 15 to 31 s each on one H100."]}